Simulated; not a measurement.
{"formula": "LaCoIn5", "space_group": "P4/mmm", "property": "magnetic ground state among collinear orders", "method": {"name": "r²SCAN", "program": "dft", "known_error": "On metals of V to Ni other than oxides and halides in our tests, it told rightly whether a magnet has a net moment or is an antiferromagnet in 82 of 96, made strong magnets' net moments 14% too large on average, and gave moments to 13 of 22 that have no magnetic order. Its competing phases and elements may have used any of our builds. Put on one zero, their energies agreed within 0.13 meV per atom in nine of ten, but about one magnetic run in fifty ended in another state."}, "notes": ["The moments are spins alone, and a site's is that within a sphere whose radius is about 0.4 of its atom's shortest bond.", "r²SCAN puts the magnetic metals Cr, Fe and Co too low in energy beside many of their compounds, so one that has been made can seem unstable, most of all where that element is among its competing phases.", "Plain r²SCAN's moments in the antiferromagnetic metals that we tested were about right where the measured ones are large, but 1 to 2 μB too high where those are about 2 μB or less. Plain r²SCAN also gives moments, small or large, to many metals that have no magnetic order."], "caution": "Some of these results are doubtful; see the notes after them.", "values": {"magnetic_order": "antiferromagnetic", "kind_of_order_is_decided_in_this_method": true, "net_moment_μB_per_formula_unit": 0.0, "site_moments_μB": {"Co": [0.89, -0.89]}, "list_of_orders": [{"order": "the ground state's order (spins opposed in all of the Co–Co pairs at 4.63 Å and all at 7.64 Å)", "energy_meV_per_magnetic_atom": -8.4}, {"order": "spins opposed in all of the Co–Co pairs at 4.63 Å and half at 7.64 Å", "energy_meV_per_magnetic_atom": -7.2}, {"order": "spins opposed in half of the Co–Co pairs at 4.63 Å and all at 7.64 Å (0.7 μB on Co)", "energy_meV_per_magnetic_atom": -6.1}, {"order": "spins opposed in all of the Co–Co pairs at 4.63 Å and none at 7.64 Å", "energy_meV_per_magnetic_atom": -6.1}, {"order": "no moments", "energy_meV_per_magnetic_atom": 0}]}, "structure": {"cell": {"a": 4.644, "c": 7.643}, "sites": [["La", "1a", 0, 0, 0], ["Co", "1b", 0, 0, 0.5], ["In", "1c", 0.5, 0.5, 0], ["In", "4i", 0, 0.5, 0.3124]], "relaxed_in": "r²SCAN", "starting_structure": "a calculated one from the Materials Project"}, "ground_state": {"method": "r²SCAN", "program": "dft", "energy_above_hull_meV_per_atom": 16}, "notes_on_the_results": {"notes": ["By their coarse meshes of k-points, the list's energies can be several meV off.", "Spins are opposed in all of the Co–Co pairs at 4.64 Å and in none at 6.57 Å. The spins form alternating (111) layers, 3.0 Å apart. Only some starts reach its moments, and DFT often gives such a metal moments that the real one lacks, so this one's may not be real.", "This is the lowest state found from nine collinear starts. The list's distances and energies, per Co, are from rougher runs with fewer k-points, on the structure relaxed from parallel spins. With the two compared states relaxed and with the full k-points, this state lies 10.8 meV per Co below the state without moments. The list leaves out further states, from −1.1 up."]}}